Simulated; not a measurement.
{"formula": "Al3CrO6", "space_group": "Pc", "property": "magnetic ordering temperature, exchange couplings and magnons", "method": {"name": "r²SCAN+U (U = 1 eV on Cr) fit to collinear orders' energies, with a classical Monte Carlo", "program": "The DFT code and UppASD 6.0.2", "known_error": "On oxides and fluorides with a U it was mostly too low, and came within a quarter of the measured ordering temperature for 7 of 9 in our first test but only 1 of 11 in a second, where it gave 0.1 to 2 times the measured one, and it was far too high for a ferromagnetic iodide."}, "notes": ["The couplings are from the energies of collinear orders, with the relaxed crystal held. 17 runs were made, in cells of up to 40 atoms. The k-meshes have 30 to 60 points.", "The magnons are from linear spin-wave theory without anisotropy.", "The Curie–Weiss temperature is much rougher than an ordering temperature, and can have the wrong sign where couplings compete.", "A coupling's neighbours are the number of such pairs that an atom of its first site has, on average.", "With the same couplings, quantum spins S would have mean-field and Curie–Weiss temperatures (S + 1)/S times as large as these classical ones.", "With a U the couplings and magnons may still be too strong. Classical spins order too low, which can hide that in the temperature.", "The remaining notes are on the crystal's structure and ground state.", "In our tests on oxides, the gap in r²SCAN with a U missed measured ones by 0.5 eV on average, and was about as often too wide as too narrow.", "r²SCAN+U can choose the wrong magnetic order, or give one to a crystal that really has none."], "caution": "Some of these results are doubtful; see the notes after them.", "structure": {"cell": {"a": 5.186, "b": 4.821, "c": 7.096, "beta": 95.73}, "sites": [["Al", "2a", 0, 0.0016, 0], ["Al", "2a", 0.09, 0.4976, 0.7058], ["Al", "2a", 0.4932, 0.4983, 0.5025], ["Cr", "2a", 0.595, 0.0019, 0.2031], ["O", "2a", 0.141, 0.3429, 0.9496], ["O", "2a", 0.2842, 0.1994, 0.5972], ["O", "2a", 0.442, 0.3623, 0.2573], ["O", "2a", 0.6478, 0.1643, 0.9551], ["O", "2a", 0.7945, 0.3099, 0.599], ["O", "2a", 0.9555, 0.154, 0.2581]], "relaxed_in": "r²SCAN+U (U = 1 eV on Cr)", "starting_structure": "a calculated one from the Materials Project"}, "values": {"neel_temperature_K": 11, "mean_field_temperature_K": 33, "curie_weiss_temperature_K": 26, "model_keeps_the_order": true, "magnon_bandwidth_meV": 11, "fastest_magnon_speed_km_per_s": 0.86, "slowest_magnon_speed_km_per_s": 0.1, "mean_spins_with_what_they_induce_μB": {"Cr": 3.0}, "chief_couplings": [{"pair": "Cr–Cr", "distance_Å": 3.55, "neighbours": 2, "spins": "parallel", "J_meV": 3.99}, {"pair": "Cr–Cr", "distance_Å": 4.82, "neighbours": 2, "spins": "opposed", "J_meV": -0.3}, {"pair": "Cr–Cr", "distance_Å": 5.98, "neighbours": 2, "spins": "opposed", "J_meV": -0.08}, {"pair": "Cr–Cr", "distance_Å": 5.98, "neighbours": 2, "spins": "opposed", "J_meV": -0.03}, {"pair": "Cr–Cr", "distance_Å": 7.08, "neighbours": 2, "spins": "parallel", "J_meV": -0.01}, {"pair": "Cr–Cr", "distance_Å": 7.1, "neighbours": 2, "spins": "parallel", "J_meV": -0.16}]}, "ground_state": {"method": "r²SCAN+U", "program": "dft", "energy_above_hull_meV_per_atom": 17, "magnetic_order": "antiferromagnetic"}, "notes_on_the_results": {"notes": ["They are fitted to E = −Σ J e·e over pairs of unit vectors, so a positive J favours parallel spins. There are 7 couplings, out to 7.1 Å, which take in those of longer bonds. Of the couplings, 1 is too small to tell from none, and taken as none. The fit has no separate term for 2 bonds within that reach. The fit misses the energies by 0.00 meV per spin, where those energies span 8.6 meV per spin.", "All of one atom's couplings add up to: Cr +8.46 meV. In such a sum each counts as positive where it favours this order. In the model, parallel spins lie 0.83 meV per spin above this order, with the structure held.", "In the model this order is stable against every small turn, so no spiral, canting or other order lies lower.", "In one direction its order has next to no stiffness, since its layers or chains are hardly coupled or since couplings cancel, and a lone layer or chain of such spins never quite orders. So the Monte Carlo's figure is only an estimate: the temperature at which the order spreads across the finite sample that was simulated, or across one of its layers. Whether and where the real crystal orders would depend on its anisotropy and on quantum fluctuations, which are left out."]}, "run_times": {"this_property": ["r²SCAN+U single point, 16 runs (spin-polarised): from 12 s to 21 s (both of those: 40 atoms, 32 k-points) on 16 vCPUs (AMD EPYC), summing to 4.5 min.", "r²SCAN+U single point (20 atoms, 60 k-points, spin-polarised): 31 s on 4 vCPUs (AMD EPYC).", "UppASD, classical Heisenberg Monte Carlo temperature scan with the model's ground state and spin waves (4 spins and 24 couplings per cell, supercells of some thousands of spins): 15 s on 16 vCPUs (Intel Xeon).", "Together these used 77 vCPU-minutes."]}}